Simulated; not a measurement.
{"formula": "MgCrPuO6", "space_group": "P-31c", "property": "Bader charges", "method": {"name": "r²SCAN+U (U = 1 eV on Cr and 1 eV on Pu), with Bader's analysis of the density", "program": "our DFT code", "known_error": "In our tests on over 100 crystals, our DFT code's and VASP's mean charges of an element differed by 0.01 e in the median, and by about 0.3 e at most, in perchlorates, where our DFT code's match a calculation with all the electrons."}, "notes": ["A Bader charge is not an oxidation state: in a salt it's usually smaller, and in an alloy it also counts how the atoms share the space.", "Our own script averages the atoms' charges, and gives any maximum of the density on a bond between two like atoms of a non-metal or metalloid to those atoms.", "The values leave out spin–orbit coupling.", "The remaining notes are on the crystal's structure and ground state.", "In our tests on oxides, the gap in r²SCAN with a U missed measured ones by 0.5 eV on average, and was about as often too wide as too narrow.", "r²SCAN+U can choose the wrong magnetic order, or give one to a crystal that really has none."], "caution": "The crystal's structure or ground state is in some doubt; see the notes after the results.", "structure": {"cell": {"a": 5.033, "c": 9.017}, "sites": [["Mg", "2c", "1/3", "2/3", 0.25], ["Cr", "2d", "2/3", "1/3", 0.25], ["Pu", "2b", 0, 0, 0], ["O", "12i", 0.0178, 0.3432, 0.63]], "relaxed_in": "r²SCAN+U (U = 1 eV on Cr and 1 eV on Pu)", "starting_structure": "a calculated one from the Alexandria database"}, "values": {"mean_charges_e": {"Mg": 1.76, "Cr": 1.98, "Pu": 2.78, "O": -1.09}, "mean_basin_volumes_Å3": {"Mg": 4.5, "Cr": 7.1, "Pu": 13.4, "O": 12.3}}, "ground_state": {"method": "r²SCAN+U", "program": "our DFT code", "energy_above_hull_meV_per_atom": 254, "magnetic_order": "ferromagnetic"}, "notes_on_the_results": {"notes": ["The remaining notes are on the crystal's structure and ground state.", "The ground state's moments on plutonium are the spins alone, without the orbital moments that spin–orbit coupling brings. The real moments on plutonium, and their order, may be quite different, or they may vanish."]}, "run_times": {"this_property": ["Our DFT code, r²SCAN+U single point with Bader charges (18 atoms, 256 k-points, spin-polarised): 32 s on 16 vCPUs (Intel Xeon)."]}}